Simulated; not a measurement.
{"material": "amorphous Hf₅₄Sr₂₅Nb₂₁ oxide", "family": "amorphous high-κ oxides", "design": {"base": "Hf", "second": "Sr", "second_percent": 25, "third": "Nb", "third_percent": 21, "fourth": null, "fourth_percent": 0, "nitrogen": 0}, "nominal_atomic_percent": {"Hf": 18.91, "Nb": 7.36, "O": 64.97, "Sr": 8.76}, "method": "One cell of this glass, which learned potentials quenched from the melt and DFT then relaxed. One cell's values scatter about the glass's. Springs kept the hot anions from pairing. So fast a quench leaves more disorder than a real glass has, and the composition may really crystallise or unmix. VASP then calculated the cells in r²SCAN+rVV10 at one k-point, without spin. A cell counts as relaxed if no force is over 0.15 eV/Å. A learned potential proposes how the ions follow a strain or a field, and directions in which it slides are pinned. That can leave one cell's modulus a fifth too high. The moduli are Voigt's averages, an upper bound. Neighbours are counted within 1.32 times the cation's usual distance to its three nearest anions, and their means are over the cations. The mean bond length averages each kind of bond's median. The formation energy is from the elements' crystals and molecules, whose runs had their own cutoff and k-meshes, with no correction. The electrons' responses are plain r²SCAN's. The spectrum is of independent electrons on a finer mesh, with the empty bands raised by HSE06's shift. Tauc's line is fitted where α is 30,000 to 200,000 per cm, and no gap is given where it ends well below the cells' lowest transitions. The index is at 633 nm, from ε∞ in a finite field, with that spectrum's dispersion.", "check_against_measurements": {"summary": "Against measurements on dense films and bulk glasses of oxides and oxynitrides, this method's mean error, and its root-mean-square error in a change, were: density 1% low and 5% (45 cases); Young's modulus 18% low and 21% (29 cases); index 1% high and 3% (34 cases); dielectric constant κ 3% low and 37% (76 cases); Tauc gap 13% low and 23% (31 cases, and 1 with no value). Over amorphous materials of all sorts, they were 1% high and 2% for 50 bond lengths, and 1% high and 13% for 53 coordination numbers. No formation energy or thermal conductivity was compared.", "properties": {"density": {"bar": "met", "least_change_taken_as_resolved": "12%"}, "Young's modulus": {"bar": "missed, with an error in a change of 21% (23% among films), against a bar of 11% and 64% for predicting no change", "least_change_taken_as_resolved": "26%"}, "refractive index": {"bar": "missed, with an error in a change of 4.1% among films, against a bar of 3.5% and 19% for predicting no change", "least_change_taken_as_resolved": "7%"}, "dielectric constant κ": {"bar": "missed, with an error in a change of 37% (45% among films), against a bar of 15% and 90% for predicting no change", "least_change_taken_as_resolved": "57%"}, "Tauc gap": {"bar": "missed, with an error in a change of 23%, against a bar of 9% and 39% for predicting no change", "least_change_taken_as_resolved": "26%"}, "mean bond length": {"bar": "missed, with an error in a change of 2.7% among films, against a bar of 2% and 22% for predicting no change", "least_change_taken_as_resolved": "4%"}, "mean coordination number": {"bar": "missed, with an error in a change of 13% (15% among films), against a bar of 10% and 69% for predicting no change", "least_change_taken_as_resolved": "17%"}}}, "atoms_in_the_cell": {"Hf": 19, "Nb": 8, "O": 67, "Sr": 9}, "density_g_per_cm3": 6.997, "youngs_modulus_gpa": 81.204, "mean_coordination": 6.25, "mean_bond_length_angstrom": 2.206, "formation_energy_ev_per_atom": -3.465, "bulk_modulus_gpa": 88.537, "shear_modulus_gpa": 30.14, "failures": [], "structure_from_the_learned_potential": {"cubic_cell_side_angstrom": 11.274, "positions_angstrom": {"Hf": [[1.458, 9.698, 2.13], [4.28, 4.249, 9.016], [3.319, 10.121, 5.685], [0.49, 4.258, 2.437], [10.119, 1.152, 1.905], [10.486, 7.198, 2.156], [2.452, 6.536, 4.021], [5.222, 2.316, 6.432], [10.706, 1.724, 5.46], [0.413, 8.886, 5.616], [9.797, 6.045, 10.287], [6.043, 0.109, 4.57], [6.132, 2.018, 1.974], [5.549, 4.673, 4.294], [4.183, 6.872, 6.895], [2.022, 6.268, 10.281], [8.81, 3.721, 3.683], [10.123, 0.852, 9.355], [3.91, 4.34, 1.278]], "Nb": [[0.174, 8.998, 9.295], [4.448, 9.476, 2.556], [0.433, 3.566, 10.619], [9.256, 9.823, 3.815], [6.265, 1.137, 9.659], [2.313, 3.759, 5.856], [11.246, 6.026, 7.048], [6.726, 7.107, 8.835]], "O": [[2.871, 8.079, 5.695], [4.207, 0.727, 5.345], [6.273, 2.061, 4.002], [0.984, 6.295, 2.667], [2.665, 10.5, 3.625], [6.323, 3.858, 6.005], [3.919, 5.445, 3.128], [3.209, 6.066, 8.602], [6.613, 10.62, 9.396], [1.819, 8.245, 9.94], [10.845, 2.686, 3.451], [3.392, 3.063, 7.428], [9.749, 0.664, 0.028], [3.262, 10.055, 1.042], [0.173, 8.552, 1.058], [2.212, 4.133, 9.927], [7.959, 5.703, 9.56], [2.958, 8.14, 2.875], [9.709, 10.229, 9.04], [7.858, 7.941, 7.699], [8.364, 2.329, 2.316], [1.333, 10.552, 5.993], [4.969, 4.147, 10.821], [4.0, 3.297, 4.917], [0.051, 9.011, 3.579], [0.555, 6.804, 5.357], [7.621, 10.089, 4.684], [9.978, 5.156, 2.899], [10.609, 1.149, 7.334], [0.3, 5.5, 0.185], [10.02, 8.022, 10.08], [10.145, 3.967, 9.699], [5.214, 8.136, 7.983], [5.842, 4.097, 2.164], [8.953, 8.003, 3.236], [0.254, 8.222, 7.55], [6.56, 0.809, 6.437], [5.402, 6.423, 5.356], [2.025, 3.522, 1.3], [0.855, 10.709, 9.541], [4.988, 9.566, 4.501], [0.708, 1.906, 9.823], [10.869, 2.955, 0.944], [8.99, 10.624, 2.131], [6.52, 7.936, 10.462], [4.181, 2.212, 1.585], [0.777, 0.305, 1.842], [0.661, 4.289, 6.842], [5.764, 2.738, 8.439], [1.673, 4.287, 4.089], [9.098, 6.611, 0.8], [3.344, 6.096, 0.412], [8.234, 1.493, 8.941], [1.44, 2.049, 5.567], [9.762, 9.221, 5.708], [9.494, 5.793, 6.83], [5.696, 8.362, 1.933], [7.468, 5.193, 3.884], [4.389, 0.864, 9.825], [5.522, 11.246, 2.532], [9.21, 3.038, 5.516], [6.747, 1.371, 0.152], [0.229, 6.107, 8.955], [5.614, 5.562, 8.132], [10.15, 0.298, 4.189], [3.558, 10.391, 7.573], [2.897, 5.569, 5.915]], "Sr": [[2.678, 1.573, 3.45], [7.839, 7.162, 5.338], [6.711, 6.3, 1.099], [2.573, 1.038, 0.105], [8.324, 9.754, 11.133], [8.088, 10.395, 7.3], [4.283, 9.575, 9.699], [8.117, 3.717, 7.791], [1.946, 0.882, 7.851]]}}, "structure_relaxed_by_dft": {"cubic_cell_side_angstrom": 11.247, "positions_angstrom": {"Hf": [[1.452, 9.673, 2.106], [4.26, 4.238, 8.998], [3.304, 10.104, 5.67], [0.491, 4.248, 2.432], [10.092, 1.141, 1.917], [10.472, 7.186, 2.152], [2.448, 6.518, 4.01], [5.227, 2.328, 6.42], [10.692, 1.702, 5.443], [0.429, 8.861, 5.593], [9.766, 6.013, 10.257], [6.02, 0.116, 4.578], [6.122, 2.007, 1.989], [5.541, 4.65, 4.276], [4.162, 6.868, 6.876], [2.018, 6.267, 10.265], [8.805, 3.707, 3.68], [10.12, 0.837, 9.342], [3.904, 4.334, 1.274]], "Nb": [[0.163, 8.964, 9.28], [4.436, 9.455, 2.553], [0.451, 3.556, 10.624], [9.22, 9.789, 3.808], [6.26, 1.141, 9.634], [2.308, 3.749, 5.848], [11.23, 6.012, 7.026], [6.696, 7.068, 8.806]], "O": [[2.83, 8.073, 5.663], [4.19, 0.732, 5.353], [6.255, 2.08, 4.033], [0.997, 6.281, 2.646], [2.662, 10.465, 3.607], [6.329, 3.875, 6.001], [3.909, 5.419, 3.116], [3.2, 6.078, 8.593], [6.59, 10.589, 9.396], [1.823, 8.243, 9.927], [10.821, 2.679, 3.455], [3.388, 3.06, 7.415], [9.747, 0.642, 0.038], [3.255, 10.042, 1.03], [0.15, 8.548, 1.011], [2.231, 4.132, 9.899], [7.926, 5.672, 9.527], [2.959, 8.115, 2.857], [9.684, 10.189, 9.012], [7.843, 7.895, 7.673], [8.331, 2.303, 2.334], [1.319, 10.558, 5.946], [4.975, 4.152, 10.796], [4.002, 3.298, 4.913], [0.058, 8.958, 3.549], [0.538, 6.774, 5.317], [7.588, 10.068, 4.679], [9.957, 5.144, 2.862], [10.598, 1.166, 7.33], [0.308, 5.502, 0.185], [9.959, 7.986, 10.011], [10.13, 3.959, 9.69], [5.211, 8.136, 7.943], [5.834, 4.08, 2.157], [8.92, 7.965, 3.235], [0.268, 8.197, 7.523], [6.54, 0.799, 6.448], [5.368, 6.407, 5.327], [1.994, 3.522, 1.237], [0.819, 10.695, 9.52], [4.979, 9.544, 4.495], [0.714, 1.911, 9.805], [10.818, 2.943, 0.962], [8.954, 10.591, 2.125], [6.484, 7.894, 10.437], [4.158, 2.226, 1.604], [0.784, 0.309, 1.846], [0.662, 4.265, 6.837], [5.762, 2.745, 8.421], [1.685, 4.273, 4.071], [9.081, 6.611, 0.788], [3.354, 6.103, 0.415], [8.215, 1.476, 8.937], [1.444, 2.041, 5.555], [9.752, 9.222, 5.693], [9.476, 5.775, 6.809], [5.714, 8.375, 1.923], [7.459, 5.176, 3.862], [4.364, 0.885, 9.769], [5.505, 11.246, 2.538], [9.198, 3.023, 5.512], [6.715, 1.381, 0.16], [0.237, 6.102, 8.938], [5.576, 5.555, 8.086], [10.137, 0.288, 4.155], [3.516, 10.334, 7.572], [2.862, 5.573, 5.919]], "Sr": [[2.66, 1.563, 3.443], [7.809, 7.129, 5.321], [6.708, 6.29, 1.122], [2.583, 1.049, 0.109], [8.314, 9.692, 11.11], [8.049, 10.333, 7.295], [4.268, 9.538, 9.698], [8.138, 3.692, 7.768], [1.96, 0.881, 7.837]]}}, "run_times": ["melt and quench on the learned potential PET-MAD-S 1.6 (with VASP's single points, to correct its pressure), 6 runs (99 to 103 atoms): 7,680 to 11,739 s each on 4 vCPUs (AMD EPYC).", "r²SCAN+rVV10 relaxation in VASP, 6 runs (99 to 103 atoms): 379 to 6,124 s each on 16 vCPUs (AMD EPYC, Intel Xeon).", "r²SCAN response to a field in VASP, 4 runs (99 to 103 atoms): 1,196 to 3,044 s each on 16 vCPUs (AMD EPYC, Intel Xeon).", "r²SCAN+rVV10 force constants in VASP, 4 runs (99 to 103 atoms): 900 to 1,070 s each on 16 vCPUs (AMD EPYC, Intel Xeon).", "r²SCAN+rVV10 elastic constants in VASP, 6 runs (99 to 103 atoms): 1,182 to 3,191 s each on 16 vCPUs (AMD EPYC, Intel Xeon).", "HSE06 levels in VASP, 4 runs (99 to 103 atoms): 307 to 427 s each on 16 vCPUs (AMD EPYC, Intel Xeon).", "r²SCAN optical spectrum in VASP, 4 runs (99 to 103 atoms): 639 to 1,427 s each on 16 vCPUs (AMD EPYC, Intel Xeon)."]}